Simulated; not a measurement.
{"film": "amorphous In–Ga–Zn oxide (In:Ga:Zn = 3:1:2)", "defect": "an oxygen vacancy", "method": "Plane-wave PAW DFT in VASP 6.6.1, with the potentials In_d, Ga_d_GW, Zn, O and H, at 450 eV, in a periodic amorphous cell of about 72 metal atoms, made self-consistent at the one k-point (¼, ¼, ¼). Each run begins with a rough one in PBEsol, which in a charged cell gives a BRMIX warning, as it starts from neutral atoms. Every run is a single point at a structure that r²SCAN relaxed in our DFT code, in a cell that a learned potential had quenched. A defect's structure is a minimum from a search about one site. It needn't be the lowest there, nor its charge the stable one. The cell has one defect for about 100 O, and a uniform background cancels any charge. Its O are matched to the perfect film's by the least movement, which also names any vacant site, and a distance from the defect is from the nearest of that site and its H. The O K edge is the absorption of X-rays by one O's 1s electron, in the dipole approximation, as the mean of three polarisations. The cell is made self-consistent, without spin, with a whole 1s electron or half of one taken from that O and from the cell, in the meta-GGA r²SCAN or LAK. With that density held, the empty levels are found at four special k-points. A line's energy is its level, plus the cost in total energy of the whole hole in the same functional, plus one constant for each method, which puts crystalline ZnO's highest peak at 537.6 eV, the median of seven published spectra, which span 1.1 eV. Lines are Gaussians, 1 eV wide at half height, and there are no vibrations or excitations of a second electron. Everything is for 528 to 548 eV. The edge is where the cross-section first reaches 0.25 Mb, the mean energy is weighted by it, and a peak is a maximum that stands out by 3% of the highest. An initial-state shift is the depth of r²SCAN's 1s level with no hole, less the mean in the perfect cell. For that, the levels of the half of the atoms that lie furthest from the defect are aligned with the perfect cell's. The O is the hydroxyl's, or at a vacancy the one within 4 Å whose level the vacancy changes most, up or down. It's compared with the O at the same site of the perfect film. A film's spectrum would be the mean over all its O. The initial-state shifts aren't corrected for the charged defect's periodic images or background. In, Ga and Zn count as bonded to O within 2.65, 2.35 and 2.5 Å, and to H within 2.45, 2.2 and 2.25, and H to O within 1.3.", "film's_making": "The film is modelled by 7 cubic, periodic and stoichiometric cells of 168 atoms, with no surface and no hydrogen of their own. A learned potential cooled each from a melt, at 10 K/ps from 1,900 to 700 K, at no pressure. 1 more of this film's cells was dropped for beginning to crystallise. r²SCAN relaxed the cells to zero pressure, though a cube keeps a shear stress of about 1 GPa, and aged them: it put a vacancy (neutral, and +2) or a proton at each O, or a hydride beside each metal atom, relaxed, undid that and relaxed again, and kept any form that was over 0.04 eV lower with no O–O or metal–metal bond. A wider search can still find lower ones. A sputtered or ALD film isn't made so, and its structure may differ.", "known_errors": "At three sites in r²SCAN with a whole hole, a 3×3×3 mesh in place of the four k-points changed the cross-section by 1% on average, and moved the edge and peaks by at most 0.1 eV, though a faint peak can come or go. No larger cell was tried, and no second code has repeated a spectrum.", "lab_check": "Six measured peaks of crystalline β-Ga₂O₃, In₂O₃ and Mg(OH)₂ were compared with our nearest ones. On the scale that we had fixed beforehand, from the highest peaks of ZnO and MgO, r²SCAN's with a whole hole were 1.0 eV off on average, or 30% of the peaks' spacing, which misses our bar of 15%. That matched different peaks of MgO, so after seeing the spectra we set the scale here on ZnO alone. On it the miss is 0.5 eV (15%) with a whole hole in either functional, which is no fresh test. Half a hole does as well on the oxides, but gives no separate first peak in the hydroxide. The heights weren't checked, and we found no measured spectrum of a film like these or of a defect.", "series": "O K edges: oxygen vacancies in amorphous In–Ga–Zn oxide (In:Ga:Zn = 3:1:2)", "cell": {"name": "cell 4, site 139", "atoms_with_no_defect": "In36 Ga12 Zn24 O96", "side_Å": 12.93, "film's_density_g/cm³": 6.19}, "charge": "+2", "metals_about_the_vacant_site_in_the_perfect_film": "InGaZn2", "atoms_within_4_Å_of_the_defect_or_described_below,_by_their_numbers_in_this_cell,_xyz_in_Å": "the vacant site: 0.00 0.00 0.00; O 113: 1.49 0.61 0.53; Ga 42: 1.49 0.14 -1.24; In 32: 0.93 -0.72 2.11; Zn 56: 0.14 2.12 1.15; O 118: 0.53 -1.08 -2.26; O 140: 0.39 -2.43 1.10; O 158: 0.81 1.70 -1.93; O 99: -0.23 0.85 2.65; Zn 62: -1.18 1.99 -1.79; O 81: -1.23 2.74 0.01; Zn 64: -2.89 -0.60 -0.67; O 102: -2.10 0.31 -2.25; O 105: -2.87 0.30 1.12; O 165: -2.39 -2.42 -0.62; O 117: 3.23 -0.42 -1.35; Zn 60: -0.44 -0.02 -3.56; Ga 39: 2.84 1.73 1.52; Zn 59: -2.10 0.90 2.91; In 6: -1.45 -3.39 1.05; Zn 52: -3.15 2.17 0.51; O 101: 1.61 2.94 2.12", "about_this_form": ["The film doesn't go back once this defect is undone, so its changes include a lasting rearrangement."], "O": "atom 113", "is": "the most changed O within 4 Å", "neighbours_(and_how_many_O_each_metal_has)": "Ga at 1.83 Å (4 O), Ga at 2.02 Å (4 O), Zn at 2.12 Å (4 O), In at 2.14 Å (5 O)", "from_the_defect_Å": 1.69, "in_the_perfect_film": "Ga at 1.88 Å (4 O), Zn at 1.94 Å (4 O), Ga at 2.07 Å (5 O)", "moved_from_there_Å": 1.68, "initial-state_shift_in_r²SCAN_eV": 0.63, "of_which_the_change_from_the_perfect_film_eV": 0.7, "absorption_in_the_perfect_film": {"cross-section_in_Mb_at_every_0.5_eV_from_528_eV": {"r²SCAN, whole hole": "0.00 0.00 0.00 0.00 0.00 0.01 0.04 0.10 0.21 0.37 0.62 0.84 1.01 1.18 1.19 0.99 0.81 0.71 0.69 0.71 0.73 0.74 0.69 0.57 0.45 0.42 0.39 0.36 0.36 0.38 0.41 0.39 0.34 0.31 0.34 0.42 0.46 0.44 0.41 0.40 0.41", "r²SCAN, half a hole": "0.00 0.00 0.00 0.00 0.01 0.03 0.06 0.12 0.21 0.37 0.55 0.65 0.86 1.16 1.24 1.14 1.00 0.89 0.90 0.88 0.93 1.00 0.93 0.74 0.62 0.55 0.51 0.49 0.46 0.47 0.46 0.42 0.36 0.36 0.43 0.50 0.52 0.49 0.47 0.47 0.45", "LAK, whole hole": "0.00 0.00 0.00 0.00 0.00 0.01 0.05 0.13 0.24 0.40 0.63 0.84 0.98 1.13 1.14 0.95 0.78 0.67 0.65 0.68 0.70 0.72 0.67 0.54 0.43 0.40 0.38 0.35 0.35 0.38 0.41 0.38 0.34 0.31 0.33 0.40 0.45 0.43 0.40 0.39 0.39"}, "peaks_in_eV_(and_Mb)": {"r²SCAN, whole hole": "534.8 (1.22), 538.4 (0.74), 543.0 (0.41), 546.0 (0.46)", "r²SCAN, half a hole": "534.9 (1.25), 538.5 (1.00), 545.8 (0.52)", "LAK, whole hole": "534.7 (1.17), 538.5 (0.72), 542.9 (0.41), 546.0 (0.45)"}, "edge_eV": {"r²SCAN, whole hole": 532.17, "r²SCAN, half a hole": 532.15, "LAK, whole hole": 532.06}, "mean_energy_eV": {"r²SCAN, whole hole": 538.6, "r²SCAN, half a hole": 538.86, "LAK, whole hole": 538.56}}, "absorption_with_the_defect": {"cross-section_in_Mb_at_every_0.5_eV_from_528_eV": {"r²SCAN, whole hole": "0.00 0.00 0.00 0.00 0.00 0.00 0.01 0.04 0.10 0.20 0.37 0.67 0.99 1.07 1.05 1.08 1.04 0.92 0.77 0.62 0.57 0.55 0.53 0.57 0.70 0.83 0.80 0.61 0.47 0.42 0.41 0.43 0.40 0.40 0.42 0.39 0.33 0.33 0.37 0.38 0.34", "r²SCAN, half a hole": "0.00 0.00 0.00 0.00 0.00 0.01 0.03 0.07 0.13 0.21 0.36 0.58 0.74 0.83 1.00 1.20 1.28 1.16 0.99 0.83 0.74 0.66 0.58 0.59 0.72 0.93 1.01 0.87 0.69 0.59 0.57 0.53 0.50 0.53 0.51 0.43 0.39 0.43 0.45 0.41 0.37", "LAK, whole hole": "0.00 0.00 0.00 0.00 0.00 0.00 0.02 0.05 0.12 0.23 0.42 0.73 1.01 1.03 1.02 1.04 0.97 0.83 0.72 0.59 0.53 0.50 0.49 0.54 0.65 0.79 0.80 0.62 0.46 0.40 0.40 0.41 0.39 0.39 0.41 0.39 0.34 0.33 0.37 0.37 0.34"}, "peaks_in_eV_(and_Mb)": {"r²SCAN, whole hole": "535.5 (1.08), 540.7 (0.84), 547.3 (0.39)", "r²SCAN, half a hole": "535.9 (1.28), 540.9 (1.01), 546.9 (0.45)", "LAK, whole hole": "534.2 (1.05), 535.4 (1.04), 540.8 (0.82), 547.2 (0.38)"}, "edge_eV": {"r²SCAN, whole hole": 532.68, "r²SCAN, half a hole": 532.66, "LAK, whole hole": 532.56}, "mean_energy_eV": {"r²SCAN, whole hole": 538.94, "r²SCAN, half a hole": 539.29, "LAK, whole hole": 538.91}}, "change_from_the_perfect_film_eV": {"edge": {"r²SCAN, whole hole": 0.51, "r²SCAN, half a hole": 0.52, "LAK, whole hole": 0.5}, "mean energy": {"r²SCAN, whole hole": 0.34, "r²SCAN, half a hole": 0.43, "LAK, whole hole": 0.35}}, "run_times": ["r²SCAN ground state, with core levels and field gradients, in VASP, 2 runs (167 to 168 atoms): 945 to 1,009 s each on 16 vCPUs (Intel Xeon).", "r²SCAN single point with a core hole, and its absorption at that density, in VASP, 2 runs (167 to 168 atoms): 1,803 to 2,057 s each on 16 vCPUs (AMD EPYC, Intel Xeon).", "r²SCAN single point with half a core hole, and its absorption at that density, in VASP, 2 runs (167 to 168 atoms): 2,173 to 2,531 s each on 16 vCPUs (AMD EPYC, Intel Xeon).", "LAK single point with a core hole, and its absorption at that density, in VASP, 2 runs (167 to 168 atoms): 1,825 to 2,275 s each on 16 vCPUs (AMD EPYC, Intel Xeon).", "LAK ground state, with core levels and field gradients, in VASP, 2 runs (167 to 168 atoms): 1,042 to 1,158 s each on 16 vCPUs (Intel Xeon)."]}